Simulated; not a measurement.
{"formula": "LuNbO4", "space_group": "C2/c", "property": "point defect", "of": {"defect": "interstitial Nb"}, "method": {"name": "HSE06 supercell at one k-point, with the atoms held where r²SCAN left them after a search in PBEsol, and corrected for its size", "program": "VASP 6.6.1, with our DFT code for the band gap and the permittivities, and pydefect 0.10.1 for the correction", "known_error": "This sort of defect wasn't checked systematically, but donors' levels deeper than 0.1 eV were 0.3 eV from measured ones on average, and anion vacancies' 0.5 eV."}, "notes": ["Charges from +5 to −1 were calculated, in a supercell of 60 atoms whose images lie 9.7 Å apart. There, at one mean-value k-point, away from Γ, VASP relaxed 18 defect structures with PBEsol, and then, with r²SCAN, the best at each charge that the defect held. A relaxation stops, often at its first step in the second functional, once it is predicted to gain under 4 meV more in the first or 8 meV in the second, and that gain is counted. One that runs out of steps may have up to 50 meV left. The size correction (after Kumagai and Oba) uses a static permittivity of 14 to 30 by axis.", "Each charge's spin was chosen in PBEsol, at a k-point that splits degenerate levels, so a higher one may be the true one. Only its likeliest places were calculated, so a lower one may have been missed. Only the nearest neighbours are listed, so longer bonds may be left out.", "In such a compound of Nb, HSE06's gap may be too wide as well as too narrow, and the levels' depths err with it.", "The remaining notes are on the crystal's structure and ground state.", "In a wide-gap oxide of Ti, V, Nb, Ta, Mo or W, the gap in r²SCAN is typically 0 to 15% below the measured edge of absorption, by our tests."], "caution": "Some of these results are doubtful; see the notes after them.", "structure": {"cell": {"a": 7.014, "b": 10.833, "c": 5.054, "beta": 132.17}, "sites": [["Lu", "4e", 0, 0.1282, 0.25], ["Nb", "4e", 0, 0.6097, 0.25], ["O", "8f", 0.1651, 0.2881, 0.6631], ["O", "8f", 0.2499, 0.0324, 0.793]], "relaxed_in": "r²SCAN", "starting_structure": "a calculated one from the Materials Project"}, "values": {"host_band_gap_eV": 5.23, "stable_charges": null, "transition_levels": [{"charges": "+5/+2", "above_valence_band_eV": null, "below_conduction_band_eV": null}, {"charges": "+2/+1", "above_valence_band_eV": 2.98, "below_conduction_band_eV": 2.24}, {"charges": "+1/0", "above_valence_band_eV": 3.91, "below_conduction_band_eV": 1.31}, {"charges": "0/-1", "above_valence_band_eV": 4.26, "below_conduction_band_eV": 0.97}]}, "ground_state": {"method": "r²SCAN", "program": "our DFT code", "energy_above_hull_meV_per_atom": 0, "magnetic_order": "none"}, "notes_on_the_results": {"notes": ["VASP then ran HSE06 on seven of the defect's structures and on the perfect cell, with the atoms held. Those are the states that were stable in r²SCAN or might become so, and the hybrid hasn't tested any other charge. The valence-band top is the perfect cell's highest level, moved by r²SCAN's step from its k-point to the true top, and the gap of 5.2 eV is HSE06's by our DFT code.", "The study in r²SCAN has these doubts. The closed shell at a charge of +3 came out unstable beside a stable open one, from whose structure it wasn't started. So a lower form or spin of it may have been missed, and its energy and levels aren't settled. That charge may be the lowest in mid-gap, so the energy there isn't settled. The hybrid ran only on its structures, so a level beside a charge of +3 isn't settled here either.", "As the Fermi level rises through the gap, the defect's charge seems to go from +5 to +2, then +1, then 0, then −1. (+5/+2) isn't settled, and came out 2.97 eV above the valence-band top and 2.26 eV below the conduction-band bottom. It takes more than one electron at once, but there the charge +4 lies 0.01 eV higher and +3 lies 0.09 eV higher, so near that a negative U isn't shown. (+2/+1) lies 2.98 eV above the valence-band top and 2.24 eV below the conduction-band bottom. (+1/0) lies 3.91 eV above the valence-band top and 1.31 eV below the conduction-band bottom. (0/−1) lies 4.26 eV above the valence-band top and 0.97 eV below the conduction-band bottom.", "Counting from the valence-band top, the study from r²SCAN's energies, in the same gap, has (+5/+4) at 2.97 eV; (+4/+2) at 2.99 eV; (+2/+1) at 3.00 eV; (+1/0) at 3.86 eV; (0/−1) at 4.24 eV. Not all of that study's levels are settled.", "At a charge of +2, with one unpaired electron and 82% of the atoms' spin on two Nb, it has 6 O at 2.04 to 2.26 Å. At a charge of +1, it has 6 O at 2.06 to 2.26 Å. At a charge of +5, it has 6 O at 1.86 to 2.12 Å, and one Nb atom has moved 1.3 Å away from it. At a charge of 0, with one unpaired electron and 86% of the atoms' spin on three Nb, it has 6 O at 2.12 to 2.23 Å and 1 Nb at 2.58 Å. At a charge of −1, it has 6 O at 2.11 to 2.27 Å and 1 Nb at 2.54 Å.", "At a charge of +5, HSE06 leaves a force of 0.7 eV/Å, net of any in the perfect cell, on an atom, so that state might gain up to some tenths of an eV by relaxing.", "Where Nb has a partly filled d or f shell, its levels are less sure, since its structures and spins are r²SCAN's, and a hybrid too can misplace such a shell. At a charge of +5 the correction for the cell's size is 2.9 eV. It takes the charge as a point, and hasn't been tested here at so high a charge, so what rests on that state is less sure than usual."]}, "run_times": {"this_property": ["Our DFT code, r²SCAN single point (12 atoms, 75 k-points): 7 s on 4 vCPUs (AMD EPYC).", "Our DFT code, HSE06 single point with band energies (12 atoms, 45 k-points, bands at 6 k-points): 54 s on 16 vCPUs (AMD EPYC).", "Our DFT code, r²SCAN single point with band energies (12 atoms, 128 k-points, bands at 4 k-points): 8 s on 4 vCPUs (AMD EPYC).", "Our DFT code, r²SCAN DFPT Γ-point phonons, permittivity and Born charges with their ground state (12 atoms, 75 k-points, further k-points of its own for the field's response): 22 s on 16 vCPUs (AMD EPYC).", "pydefect, finite-size charge corrections, 28 runs: 1 to 4 s each on 4 vCPUs, summing to 58 s.", "Its runs, timed or not, include those on the perfect crystal, and the semilocal search for the defect's structures."]}}